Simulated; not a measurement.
{"property": "core-level binding energies and their shifts (XPS)", "surface": "bare NiAl(110)", "species": "MeNH2 (methylamine), adsorbed whole. Its N is bonded to 1 Al of the surface.", "structure_from": "r²SCAN+rVV10 in our DFT code relaxed it, after a search with a learned potential. It's the lowest structure found in which the adsorbate stays whole, and its reactions, which may lead lower, weren't searched for. In that functional it lies at -1.18 eV from the clean slab and the free adsorbate.", "series": ["Core levels after adsorption of ammonia and the methylamines on bare NiAl(110), changing the number of methyl groups", "Core levels after adsorption of ammonia and the primary amines, RNH2, on bare NiAl(110), changing the group R", "Core levels after adsorption of MeNH2 on bare silicides and aluminides, changing the compound"], "slab": "The slab was cut from the bulk crystal, with 4 atomic layers. The lowest 2 are held at the bulk's places. Here its cell has 32 Ni, 32 Al, C, N and 5 H in all, on 0.92 nm², which makes 1.08 of the added species per nm².", "definition": "A binding energy is the energy that takes one electron out of that atom's core shell, with the other electrons relaxed and the nuclei held, as in the main line of an X-ray photoelectron spectrum (XPS). It counts from the Fermi level. For a shift from a gas, the clean face's work function is added. A shift is this line less the other, so that a positive one is a higher binding energy. Its initial-state part is the change in the depth of the shell's Kohn–Sham level without a hole, and its final-state part is the rest, which is negative where the hole is better screened. Satellites, multiplets and vibrations are left out.", "method": "Plane-wave PAW DFT in VASP 6.6.1, in r²SCAN, RPBE and PBEsol, all on that one structure, with a cutoff of 450 eV, real-space projectors, Gaussian smearing of 0.15 eV, a Γ-centred 3×3 mesh, and the Coulomb kernel cut off across the vacuum. The PAW files are Ni, Al_GW, C, N_GW and H. Each energy is the difference of two self-consistent total energies, with and without the hole (ΔSCF). The hole is spherical and has no spin, and the rest of the core is frozen. The runs have no spin. The electron goes to the Fermi level. Our own classical correction, for a charge and its mirror image with the calculated dipole, takes out the repulsion of the hole's periodic images. Charges are Bader's, from critic2, and count the hole's own. They're only a rough guide to a shift, since a hole makes its atom's basin swell, and the border between two atoms of one element moves easily. So a species' gain of Bader electrons overstates what the hole draws from the slab, most of all where its atom is bonded to the surface. A bond here is a distance within about 0.4 Å of the sum of two covalent radii.", "scale": "The calculation gives only differences, so each functional is made to match one measured line of each element, which no shift depends on: N 1s at 405.52 eV in NH3 gas (as given by Jana and Herbert, 2023); C 1s at 290.84 eV in CH4 gas (as given by Wang and Chong, 2025); Al 2p3/2 at 72.7 eV from the Fermi level in aluminium (as given by Preobrajenski et al., 2021); Ni 2p3/2 at 852.8 eV from the Fermi level in NiAl (as given by Hsu et al., 1988).", "known_errors": "Our lab check was on faces of metals, clean and with atoms or small molecules. r²SCAN missed 19 measured shifts of the substrate's own top atoms by 0.07 eV on average, or 20% of their mean size (RPBE by 0.06 eV and PBEsol by 0.06 eV), and by 0.1 at most, and had the right sign in 15 of the 15 of 0.2 eV or more. It missed 34 binding energies by 0.20 eV on average, or 0.05% (RPBE by 0.26 eV and PBEsol by 0.27 eV), and by 0.7 at most. In a change of those from one species or surface to another it missed by 0.29 eV, or 23% of the changes' mean size. That met our own marks. It had no case like this one, with such a species on this sort of substrate, so these values' errors may be larger. The scale of Al is set in a metallic crystal, and carries over to other materials less well. On such scales r²SCAN's binding energies of gases were off from measurements by -0.1 to +0.1 eV for Sn, -1.2 to -0.3 eV for Ti, -1.1 to -0.3 eV for Cr, +0.3 to +0.4 eV for Fe and +0.2 to +0.9 eV for Co (at most 0.3%), and no other element was tested. A distance between such a line and another element's has that error too, and shifts between like compounds should be surer. On the molecules by which we chose the PAW files, r²SCAN's shifts differed on average from those of all-electron PySCF, whose whole core relaxes, by 0.04 eV for N (1%; 8 molecules; 0.02 eV in the final-state part alone), 0.05 eV for C (1%; 10 molecules; 0.03 eV in the final-state part alone), 0.15 eV for Al (6%; 6 molecules; 0.09 eV in the final-state part alone) and 0.08 eV for Ni (8%; 3 molecules; 0.23 eV in the final-state part alone). In tests on Al, Cu or Ru, a line moved by 0.02 eV on average and 0.07 at most with the holes twice as far apart, at the same coverage (6 holes, in PBEsol); by 0.01 eV on average and 0.02 at most with a finer k-mesh (6 holes, in PBEsol); by 0.04 eV on average and 0.14 at most with a cutoff of 600 eV and exact projectors (6 holes, in r²SCAN). At the top of a tall species the holes' distance moved one by 0.11 eV. No thicker slab of a metal was tested. No shift of a surface species from a free molecule was checked against measurements, and such a one also has the error of the face's vacuum level. The lines are for this coverage, and include the field of the species in the other cells. In three PBEsol tests outside metals, a quarter of the coverage moved a line by 0.14 to 0.37 eV, or 14 to 27% of the species' change to the vacuum level. A line also depends on its structure: bonds 0.02 Å shorter moved one molecule's Hf 4f by 0.22 eV.", "substrate": {"about": "Its own lines are of a hole in a supercell of 128 atoms of the bulk crystal, at the slab's calculated lattice. The scales' crystals have lattices of their own, so even a pure metal's line can differ a little from the one that sets its scale.", "binding_energy_eV": {"Ni 2p3/2": {"r²SCAN": 852.87, "RPBE": 852.87, "PBEsol": 852.87}, "Al 2p3/2": {"r²SCAN": 72.42, "RPBE": 72.48, "PBEsol": 72.46}}, "clean_face's_work_function_eV": {"r²SCAN": 4.83, "RPBE": 4.62, "PBEsol": 4.81}, "work_function_with_the_species_in_r²SCAN_eV": 3.69}, "lines": [{"line": "N 1s", "atom": "N1", "which_is": "N in MeNH2, bonded to 2 H and C, and to Al of the surface", "atoms_like_it_with_itself": 1, "bond_lengths_ang": {"H": [1.02, 1.02], "C": [1.48], "surface Al": [2.07]}, "height_over_the_clean_face's_outermost_heavy_atom_ang": 2.2, "binding_energy_eV": {"r²SCAN": 400.34, "RPBE": 400.32, "PBEsol": 400.32}, "shifts": [{"from": "free MeNH2's N bonded to 2 H and C", "eV": {"r²SCAN": 0.07, "RPBE": -0.14, "PBEsol": -0.01}, "initial-state_part_in_r²SCAN_eV": 3.06, "final-state_part_in_r²SCAN_eV": -2.99}], "in_r²SCAN": {"bader_charge_without_and_with_the_hole_e": [-1.36, -1.39], "species'_gain_of_bader_electrons_with_the_hole": 0.38, "correction_for_the_hole's_images_already_included_eV": -0.04}}, {"line": "C 1s", "atom": "C2", "which_is": "C in MeNH2, bonded to 3 H and N", "atoms_like_it_with_itself": 1, "bond_lengths_ang": {"H": [1.09, 1.09, 1.09], "N": [1.48]}, "height_over_the_clean_face's_outermost_heavy_atom_ang": 3.1, "binding_energy_eV": {"r²SCAN": 286.28, "RPBE": 286.24, "PBEsol": 286.18}, "shifts": [{"from": "free MeNH2's C bonded to 3 H and N", "eV": {"r²SCAN": -0.51, "RPBE": -0.71, "PBEsol": -0.62}, "initial-state_part_in_r²SCAN_eV": 1.8, "final-state_part_in_r²SCAN_eV": -2.31}], "in_r²SCAN": {"bader_charge_without_and_with_the_hole_e": [0.28, -0.83], "species'_gain_of_bader_electrons_with_the_hole": 0.37, "correction_for_the_hole's_images_already_included_eV": -0.1}}, {"line": "Al 2p3/2", "atom": "Al3", "which_is": "surface Al bonded to 6 Ni and 2 Al, and to N of the species", "atoms_like_it_with_itself": 1, "bond_lengths_ang": {"Ni": [2.51, 2.51, 2.53, 2.53, 2.68, 2.68], "Al": [2.88, 2.88], "species N": [2.07]}, "height_over_the_clean_face's_outermost_heavy_atom_ang": 0.2, "binding_energy_eV": {"r²SCAN": 72.74, "RPBE": 72.79, "PBEsol": 72.77}, "shifts": [{"from": "the substrate's own line", "eV": {"r²SCAN": 0.31, "RPBE": 0.31, "PBEsol": 0.31}, "initial-state_part_in_r²SCAN_eV": 0.4, "final-state_part_in_r²SCAN_eV": -0.09}], "in_r²SCAN": {"bader_charge_without_and_with_the_hole_e": [1.76, 0.35], "correction_for_the_hole's_images_already_included_eV": 0.0}}], "agreement_of_the_functionals": {"shifts_whose_sign_they_agree_on": 2, "shifts_whose_sign_they_disagree_on": 0, "other_shifts_within_0.1_eV_of_zero_in_one_or_more": 1, "their_mean_span": "0.14 eV, or 47% of the shifts' mean size"}, "clean_face's_top_atoms'_binding_energies_in_r²SCAN_eV": ["Al bonded to 6 Ni and 4 Al, 0.0 Å deep: 72.25", "Al bonded to 8 Ni and 6 Al, 2.1 Å deep: 72.27"], "structure": {"about": "In Å, with z along the outward normal. The atoms with lines are numbered, and the rest of the species and the slab's nearest atoms follow.", "cell_ang": [[11.43, 0.0, 0.0], [-5.715, 8.082, 0.0], [0.0, 0.0, 21.0]], "atoms": ["N1 0.00 0.00 0.00", "C2 0.01 1.21 0.85", "Al3 0.00 0.22 -2.06", "H 0.01 0.96 1.91", "H 0.90 1.79 0.61", "H -0.86 1.81 0.61", "H -0.82 -0.58 0.20", "H 0.81 -0.59 0.20", "Ni -1.44 2.23 -2.45", "Ni 1.44 2.23 -2.45", "Ni -1.45 -1.82 -2.46", "Ni 1.45 -1.82 -2.46", "Ni -1.41 0.21 -4.33", "Ni 1.41 0.21 -4.33", "Al 2.88 0.21 -2.27", "Al -2.87 0.21 -2.27", "Al 0.00 2.23 -4.34", "Al 0.00 -1.82 -4.33"]}, "run_times": ["the ground state of a slab in VASP, in PBEsol and then RPBE and then r²SCAN (71 atoms): 1,046 s on 16 vCPUs (AMD EPYC).", "a core hole of a slab in VASP, in PBEsol and then RPBE and then r²SCAN, 3 runs (71 atoms): 875 to 907 s each on 16 vCPUs (AMD EPYC, Intel Xeon)."]}